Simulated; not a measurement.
{"property": "XPS core-level shifts at a defect", "host": "zinc-blende InP", "formula": "InP", "space_group": "F-43m", "defect": "Bi on a site of In", "symbol": "Bi_In(+2)", "charge": 2, "series": ["Core-level shifts of the host's atoms around a guest on a site of In in zinc-blende InP"], "method": "Every value is calculated by DFT, and not measured, in the plane-wave PAW program VASP 6.6.1. The cell has 216 sites, on a lattice from r²SCAN in our DFT code, with one mean-value k-point, a cutoff of 320 eV and the PAW files Bi_d, In and P_GW. The In that gets a hole has In_d instead, whose d shell is in the valence, both with the hole and without, but not in the relaxation or the table of atoms. The start is the lowest state of this charge in an earlier search of many sites, shapes and spins, in r²SCAN and HSE06. Its relaxation is in the meta-GGA r²SCAN, as a closed shell. That state's bonds, charges and core levels are used to choose at most three atoms, within 5.5 Å of the defect. On that structure, r²SCAN, the screened hybrid HSE06 and the GGA PBEsol give each one's binding energy as the difference of two total energies (ΔSCF), without and with a whole core hole. Its electron leaves the cell, the valence electrons relax, and the atoms and the other core electrons are held. The hole has no spin, and there is no spin–orbit coupling. Such an energy holds a constant of the PAW file, so only its shift is given, from a reference in the same supercell. Our own code aligns each cell with the perfect one by its far atoms' core levels, and takes out the potential of a charged defect's images, as Kumagai and Oba's point charges (Phys. Rev. B 89, 195205) in the crystal's calculated static permittivity. Bader charges are from critic2, with the smooth valence density summed in the whole density's basins, so they can differ from all-electron ones. The warm-ups start from neutral atoms' density, which in a charged cell draws a harmless warning from VASP's mixer (BRMIX).", "definitions": "A positive shift is to a higher binding energy. It's that between two peaks of one sample, with one Fermi level, in the limit of few defects. A defect that moves the Fermi level also moves all the peaks together, which isn't counted. A charged defect's own potential is counted, with no screening by free carriers or by a nearby defect of the other sign. The initial-state part is from the Kohn–Sham core level in the ground state, and the screening part is the rest, which is negative where the electrons screen the hole better than at the reference. The final state is the one that an SCF with a closed shell reached, and there are no satellites, widths or intensities. Few atoms lie beside a dilute defect, so a shift doesn't show that its peak could be seen. A small v is a vacancy.", "lab_check": "This method missed its lab check, whose mark was a mean miss of 25%. On 36 shifts of a host's atom with one or two known bonds changed, r²SCAN's mean miss was 0.63 eV, or 56% of the measured shifts' mean size (59% in HSE06 and 52% in PBEsol). Of the 34 that were measured at 0.3 eV or more, it gave 33 the right sign and 1 almost no shift, but it gave the smaller shift of Si–H in silicon the wrong sign. All are lines of O, C, Si, Ge or As, so no metal's line was checked, and none was measured at a lone defect in a bulk crystal. They are of the same bond at a surface, at an interface or in a film, where its strain, screening and charge differ. Our shift was too large in 13 of the 14 where our defect was charged (mostly O–H), and too small in 15 of the 22 where it was neutral. On 6 shifts between two forms of a guest, mostly in heavily doped or implanted samples, r²SCAN's mean miss was 2.55 eV (89%), with every sign right. Most of that miss is from two shifts in SiO₂ between forms of opposite charge, which it made about 2.5 times too large.", "known_error": "In our tests in r²SCAN, a cell about twice as large moved 35 shifts at 16 charged defects by a mean 0.02 eV (1.5% of their mean size) and at most 0.08, and 12 shifts at 6 neutral ones by a mean 0.04 eV (6%) and at most 0.15, at a deep defect in silicon. A cutoff of 600 eV with harder PAW files for the light elements moved 20 shifts by a mean 0.01 eV (0.7%). Like atoms' core levels in the perfect cells differ by up to 0.04 eV, and mostly by under 0.01, so a shift of under 0.1 eV means little. Searching 47 defects again, with three times the random moves, found a state that was over 0.1 eV lower at 5 of their 154 stable charges (3%), all in oxides.", "notes": ["With one k-point, atoms that should be alike beside a deep defect in silicon can differ in their places and shifts, and the most shifted of them is the one given. This host's narrow gap probably gives it the same error.", "Bi's PAW file holds its 5s and 5p shells frozen. It wasn't tested, but in our tests on gas molecules such files made W's and Pt's 4f shifts 31 and 4% larger than all-electron ΔSCF's in PySCF.", "In our tests on a few gas molecules, the frozen core of this PAW file for P made P 2p shifts about 8% larger than all-electron ΔSCF's in PySCF."], "lines": [{"line": "Bi 4f", "atom": "Bi1", "which": "the defect's own Bi", "neighbours_in_r²SCAN": "4 P at 2.62 Å", "Bader_charge_in_r²SCAN_e": 0.78, "against": "the line of Bi_In(0) in the same crystal", "no_value": {"r²SCAN": "With the core hole, a level was partly filled."}}, {"line": "P 2p", "atom": "P5", "which": "the P whose bonds the defect changes most, or one of several such, which is on or near a site of its own, 2.6 Å from the nearest part of the defect", "neighbours_in_r²SCAN": "1 Bi at 2.62 Å and 3 In at 2.62 Å", "Bader_charge_in_r²SCAN_e": -0.7, "against": "the line of P in the perfect crystal", "no_value": {"r²SCAN": "With the core hole, a level was partly filled."}}, {"line": "In 3d", "atom": "In9", "which": "of the In at and around the defect, the one with the largest initial-state shift, which is on or near a site of its own, 4.2 Å from the nearest part of the defect", "neighbours_in_r²SCAN": "4 P at 2.54 to 2.62 Å", "Bader_charge_in_r²SCAN_e": 0.82, "against": "the line of In in the perfect crystal", "shift_eV": {"r²SCAN": 0.53, "HSE06": 0.55, "PBEsol": 0.5}, "agreement_between_methods": "The three methods agree on the sign. They span 0.05 eV, or 9% of their mean size.", "parts_in_r²SCAN_eV": {"initial_state": 0.55, "screening": -0.02}, "alignment_and_images_included_in_r²SCAN_eV": 0.36, "reference_sites_in_r²SCAN": [{"neighbours": "4 P at 2.56 Å", "Bader_charge_e": 0.82}]}], "structure_in_r²SCAN": {"shape": "One Bi lies on a 4-fold site of In, with 4 P at 2.62 Å.", "largest_force_eV_per_Å": 0.02, "triplet_above_the_closed_shell_at_this_structure_and_k_point_eV": 0.55, "nearest_and_most_shifted_atoms": {"columns": "atom, x, y and z (Å from the defect's middle), Bader charge (e), and initial-state shift (eV; Bi 4f, In 3d and P 2p) from its own site in the perfect crystal, or for one of the defect's own atoms from its reference. The initial-state shifts of In are rough here, with the d shell frozen, which has moved them by up to 0.6 eV, or more than their size", "rows": ["Bi1 0.000 0.000 0.000 +0.78 +1.60", "P2 -1.504 -1.516 1.515 -0.70 +1.20", "P3 1.514 -1.518 -1.504 -0.70 +1.20", "P4 1.516 1.504 1.517 -0.70 +1.20", "P5 -1.514 1.512 -1.513 -0.70 +1.20", "In6 2.996 0.047 -2.990 +0.82 +0.55", "In7 2.997 2.990 -0.049 +0.82 +0.55", "In8 -2.995 2.993 0.056 +0.82 +0.55", "In9 0.055 2.994 -2.994 +0.82 +0.55", "In10 -2.994 -0.057 -2.994 +0.82 +0.55", "In11 -2.992 0.047 2.997 +0.82 +0.55", "In12 -0.051 2.990 2.999 +0.82 +0.55", "In13 -2.992 -2.999 -0.049 +0.82 +0.55", "In14 -0.051 -3.000 -2.991 +0.82 +0.55", "In15 0.058 -3.000 3.000 +0.82 +0.55", "In16 2.999 -0.061 3.000 +0.82 +0.55"]}, "references": {"Bi_In(0)": "One Bi lies on a 4-fold site of In, with 4 P at 2.74 to 2.75 Å."}, "primitive_cell_Å": ["2.9534 -2.9534 0.0000", "-2.9534 0.0000 -2.9533", "2.9534 2.9534 0.0000"], "supercell_matrix": [[-3, -6, -3], [-3, 0, 3], [-3, 0, -3]], "nearest_image_Å": 17.7}, "run_times": ["r²SCAN relaxation in VASP, with core levels and a triplet's single point, 2 runs (216 atoms): 778 to 1,236 s each on 16 vCPUs (Intel Xeon).", "r²SCAN relaxation of the perfect cell in VASP, with core levels (216 atoms): 286 s on 16 vCPUs (Intel Xeon).", "r²SCAN single point in VASP, and its Bader charges in critic2, 3 runs (216 atoms): 389 to 562 s each on 16 vCPUs (AMD EPYC, Intel Xeon).", "r²SCAN single points without a core hole and with each, in VASP, from a semilocal warm-up, 5 runs (216 atoms): 611 to 1,745 s each on 16 vCPUs (AMD EPYC).", "HSE06 single point without a core hole, in VASP, from a semilocal warm-up, 3 runs (216 atoms): 2,159 to 2,700 s each on 16 vCPUs (AMD EPYC).", "HSE06 single point with a core hole, in VASP, from a semilocal warm-up, 2 runs (216 atoms): 2,287 to 2,473 s each on 16 vCPUs (AMD EPYC).", "PBEsol single points without a core hole and with each, in VASP, from a semilocal warm-up, 2 runs (216 atoms): 674 to 762 s each on 16 vCPUs (AMD EPYC).", "PBEsol single point without a core hole, in VASP, from a semilocal warm-up (216 atoms): 126 s on 16 vCPUs (Intel Xeon)."]}